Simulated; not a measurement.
{"formula": "Sr4GeSe5", "space_group": "I4", "property": "orbital make-up of the electronic states", "method": {"name": "r²SCAN+rVV10, with Löwdin's projections of the states", "program": "our DFT code", "known_error": "In our tests on 61 crystals, our DFT code and VASP agreed within 0.05 eV on a centre and 1 point on a share nine times in ten, but another choice of orbitals often changes a share by 10 to 60% of itself, and typically moves a centre by 0.1 eV, or by 0.3 for an early metal's d and 0.7 for a metal's p."}, "notes": ["Our DFT code projects the states on free atoms' orbitals, made orthogonal by Löwdin's method, and our own script averages over energy, so counts and shares are approximate.", "A shell's centre is the mean energy of the middle 80% of its filled states, over all its element's atoms, and its marks are the means around their 10% and 90% points. Its count includes its share of the bonds, so a formally empty shell has one too.", "Energies are from the valence-band top, and states are counted down to −17 eV. A shell may have gaps between its marks, so its centre is a mean and needn't be a level. Weight in a distant band can pull a mark far out, and the centre too.", "The shares of the highest filled and the lowest empty state are means over any states that are degenerate with them. Those within 0.3 eV can differ, since a flatter band nearby can outweigh that state.", "The rest of the states lies in shells that aren't named, such as most elements' outer s, or in no orbital, as between the atoms. Most metals' empty p shells aren't projected on, so their neighbours' counts and shares take in part of that weight.", "The empty d shell of Sr is projected on for the shares, and not for the counts.", "The d shell of Sr is wide enough to take in part of the neighbours' states, so its weight in the filled states can be too high.", "These states are calculated without spin–orbit coupling, which would split Se 4p.", "The remaining notes are on the crystal's structure and ground state.", "The gap in r²SCAN+rVV10 is typically 20 to 30% too narrow, by our tests."], "structure": {"cell": {"a": 9.719, "c": 6.2}, "sites": [["Sr", "8c", 0.0997, 0.3, 0], ["Ge", "2a", 0, 0, 0.4629], ["Se", "2a", 0, 0, 0.056], ["Se", "8c", 0.0968, 0.2913, 0.4988]], "relaxed_in": "r²SCAN+rVV10", "starting_structure": "a calculated one from the Alexandria database"}, "values": {"filled_shells": {"Ge 4s": {"electrons_per_atom": 1.9, "centre_eV": -6.08, "lower_mark_eV": -9.3, "upper_mark_eV": -0.2}, "Ge 4p": {"electrons_per_atom": 1.9, "centre_eV": null, "lower_mark_eV": null, "upper_mark_eV": -1.2}, "Se 4p": {"electrons_per_atom": 5.3, "centre_eV": -1.44, "lower_mark_eV": -2.8, "upper_mark_eV": -0.6}}, "shares_within_0.3_eV_of_the_valence_band_top_percent": {"Se 4p": 63, "Ge 4s": 18, "Sr 4d": 13, "Ge 4p": 4, "the rest": 2}, "shares_within_0.3_eV_of_the_conduction_band_bottom_percent": {"Sr 4d": 58, "Ge 4p": 26, "Se 4p": 7, "Ge 4s": 1, "the rest": 8}, "shares_of_the_highest_filled_state_percent": {"Se 4p": 78, "Ge 4s": 12, "Sr 4d": 6, "Ge 4p": 2, "the rest": 2}, "shares_of_the_lowest_empty_state_percent": {"Sr 4d": 95, "Se 4p": 1, "the rest": 4}}, "ground_state": {"method": "r²SCAN+rVV10", "program": "our DFT code", "energy_above_hull_meV_per_atom": 57, "magnetic_order": "none"}, "notes_on_the_results": {"notes": ["Part of Ge 4p lies far down, among the s bands, which pull its lower mark down to −9.9 eV, and can pull its centre too, which comes out at −2.97 eV, so neither is given as a value."]}, "run_times": {"this_property": ["Our DFT code, r²SCAN+rVV10 single point with density of states, 2 runs (10 atoms, 5×5×5 k-mesh, 11×11×11 k-mesh for the density of states): 58 to 68 s each on 16 vCPUs (AMD EPYC).", "Of these, the runs added for the analysis of the shells (methods run: r²SCAN+rVV10) used 18 vCPU-minutes.", "Of these, the runs added for the analysis of the band edges (methods run: r²SCAN+rVV10) used 15 vCPU-minutes.", "A calculation may also rest on runs that weren't added for it."]}}